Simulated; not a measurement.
{"title": "On α-AlF₃(11-20), SiHCl(CH₃)₂ hands one Cl to one Al atom, and leaves with one of the surface's halogen atoms", "sort": "barrier of a ligand exchange", "process": "A model of a step in thermal atomic layer etching. Materials and reagents are varied systematically, so this pair needn't be a known or workable etch.", "equation": "F* + SiHCl(CH₃)₂ → Cl* + SiHF(CH₃)₂", "notation": "A star marks what is bound to the surface. Each gas is the one written molecule, though some would condense or form dimers, as those of Al and Ga do strongly.", "surface": "α-AlF₃(11-20). The reacting atom is one of the top Al atoms, chosen for its low coordination. It starts with 5 F as neighbours, of which 1 F is terminal. Only paths that hand the ligand to that atom were searched.", "series": [{"series": "On fluorides and fluorinated surfaces, SiHCl(CH₃)₂ hands one Cl to a metal atom, and leaves with one of the surface's halogen atoms", "what_changes": "the surface", "here": "α-AlF₃(11-20)"}, {"series": "On surfaces of AlF₃, SiHCl(CH₃)₂ hands one Cl to a metal atom, and leaves with one of the surface's halogen atoms", "what_changes": "the face or the site", "here": "α-AlF₃(11-20)"}, {"series": "On α-AlF₃(11-20), a reagent hands one Cl to one Al atom, and leaves with one of the surface's halogen atoms", "what_changes": "the reagent", "here": "SiHCl(CH₃)₂"}, {"series": "On α-AlF₃(11-20), a compound of Si hands one Cl to one Al atom, and leaves with one of the surface's halogen atoms", "what_changes": "the ligands that stay", "here": "SiHCl(CH₃)₂"}], "method": {"slab": "The slab was cut from the crystal, at r²SCAN+rVV10's lattice, as a stoichiometric and nonpolar one whose ending the learned potential PET-MAD chose. Both its sides were relaxed in r²SCAN+rVV10 before its lowest atoms were held. For this record DFT relaxed all but the 20 held atoms of the slab's 128 (Al₃₂F₉₆), in a periodic cell of 11.85 by 12.49 Å at 69° (1.39 nm²) that is 27.5 Å high.", "dft": "Plane-wave PAW DFT, with a cutoff of 570 eV (around which the plane waves fade out), the Γ point alone, Gaussian smearing of 0.02 eV and a dipole correction. Each gas is one molecule in a box, at the same cutoff. Structures were converged on r²SCAN+rVV10's own forces, to 0.03 eV/Å unless a doubt says otherwise, by our optimiser, in which a learned potential only chooses the next point. Each energy is then a single point with a search for lower electronic states, magnetic ones included. The values in HSE06-D3(BJ), rev-vdW-DF2, RPBE and ωB97M-V are such single points on r²SCAN+rVV10's structures, and not those methods' own minima or saddles. RPBE has no dispersion term, so can put a state that dispersion binds, as it does a large adsorbed molecule, far too high. The values on a finer k-mesh are single points on the same structures.", "search": "Paths were searched with the potential PET-MAD (PET-MAD-S 1.6, learned from r²SCAN without spin), with D3(BJ) added. From 15 choices of reacting atoms it relaxed 288 poses with the bonds half made, tried to climb from 45 of them to saddles, and drove the bonds from 20 other starts, and found 43 paths, repeats included. The choices were of these sorts: Si goes to a terminal F of the same Al atom; Si goes to a terminal F that isn't bonded to that Al atom; Si goes to a bridging F of the same Al atom; Si goes to a bridging F that isn't bonded to that Al atom. 6 of the lowest paths were then tried in the DFT run that gave the path that was first chosen. Each saddle has a negative curvature in DFT, and was followed down on both sides. A lower path, or another reaction altogether, may exist. Any barrier between the gas and the path's start wasn't searched for in DFT. Where a path's products lie above its saddle, it was ranked mostly by their energy in the potential. The potential also searched for deeper bound states, from about 30 starts in which the ligand had already passed.", "zero_point_terms": "They are harmonic, from the vibrations of 17 atoms at and around the reacting bonds, with all the others held.", "warnings": "The optimiser's points go through the program's interface for dynamics, which can warn of a trajectory's energy whenever the search jumps to an unrelated structure. A real change of electronic state at a given structure shows against its single point, and is then listed as a doubt."}, "known_errors": ["This sort missed our check against the temperatures at which chlorosilanes begin to exchange Cl for F on fluoride powders, which tests only an order. Over 14 cases, the path's highest point over the free reagent in r²SCAN+rVV10 put 16 of 22 like pairs (73%) in the measured order, where the mark was 75% and chance gives 50%. No other reagent or sort of surface was tested. Si(CH₃)₄, which doesn't react, lay above SiCl₄ on 5 of the 5 fluorides that have both values, where the mark was 5 of 6. No single step's measured barrier was found.", "A search with twice the effort and another seed led DFT to a highest saddle or a product over 0.1 eV lower in 8 of 28 repeated cases (by up to 1.19 eV), and to another sort of outcome in 3. On bare oxides alone, it found a lower one in 4 of 7. A finer k-mesh changed 14 cases' energies by 0.003 eV on average (0.4% of their mean size), and by at most 0.01.", "Molecules and crystals passed our check of the changes between like cases, against measured or tabulated enthalpies, which include the vibrations that these energies lack. r²SCAN+rVV10's mean errors, with their shares of the enthalpies' mean size, were 0.17 eV (5%) for 19 sublimations of halides, 0.10 eV (9%) for 13 gaseous dimers and adducts, 0.31 eV (33%) for 9 gas reactions that each exchange two to four F for Cl (half of it from InF₃ alone) and 0.33 eV (35%) for 4 reactions that form gaseous acetylacetonates. In the first two groups its values mostly lie above the enthalpies. On r²SCAN+rVV10's structures the four shares were 4, 8, 50 and 52% in HSE06-D3(BJ); 11, 10, 39 and 46% in rev-vdW-DF2; 43, 42, 41 and 53% in RPBE; 4, 5, 35 and 24% in ωB97M-V.", "Energies are electronic ones, extrapolated to no smearing, with no zero-point, thermal or entropy terms and no spin–orbit coupling. They hold for this slab and coverage, and the slab's size wasn't varied for this case."], "reacting_bonds": {"site_and_mechanism": "Si goes to a terminal F of the same Al atom", "bonds_to_form": ["Cl131–Al32", "Si129–F117"], "bonds_to_break": ["Si129–Cl131"], "bonds_free_to_break_or_stay": ["F117–Al32"]}, "outcome": "One saddle was found on the path. This path's largest rise is from the path's end to the products apart. Off this path, a larger rise is the leaving molecule's desorption (with any later settling of the surface), after the exchange, from the most strongly bound state that a separate search found. ", "values": [{"quantity": "barrier", "definition": "The energy of the saddle less that of the path's start.", "eV": {"r²SCAN+rVV10": 0.55, "HSE06-D3(BJ)": 0.56, "rev-vdW-DF2": 0.54, "RPBE": 0.65, "ωB97M-V": 0.54, "r²SCAN+rVV10 on a finer k-mesh": 0.55}, "agreement": "The slab's 4 methods with dispersion span 0.02 eV, or 4% of r²SCAN+rVV10's value.", "zero_point_term_to_add_eV": {"r²SCAN+rVV10": -0.01}}, {"quantity": "saddle's energy from the gas", "definition": "The energy of the saddle less that of the reactants apart. It's negative where the saddle lies below the gas's level.", "eV": {"r²SCAN+rVV10": -0.51, "HSE06-D3(BJ)": -0.45, "rev-vdW-DF2": -0.35, "RPBE": 0.5, "ωB97M-V": -0.49, "r²SCAN+rVV10 on a finer k-mesh": -0.51}, "agreement": "The slab's 4 methods with dispersion agree on the sign, and span 0.16 eV, or 31% of r²SCAN+rVV10's value. RPBE, without dispersion, has the opposite sign to r²SCAN+rVV10.", "zero_point_term_to_add_eV": {"r²SCAN+rVV10": 0.04}}, {"quantity": "reverse barrier", "definition": "The energy of the saddle less that of the path's end.", "eV": {"r²SCAN+rVV10": 0.63, "HSE06-D3(BJ)": 0.65, "rev-vdW-DF2": 0.59, "RPBE": 0.62, "ωB97M-V": 0.66, "r²SCAN+rVV10 on a finer k-mesh": 0.64}, "agreement": "The slab's 4 methods with dispersion span 0.07 eV, or 11% of r²SCAN+rVV10's value.", "zero_point_term_to_add_eV": {"r²SCAN+rVV10": -0.01}}, {"quantity": "largest rise", "definition": "Each method's own largest rise from one state to a later one, between the reactants and the products, among the path's states that it calculated. In r²SCAN+rVV10 it's from the path's end to the products apart.", "eV": {"r²SCAN+rVV10": 1.02, "HSE06-D3(BJ)": 0.99, "rev-vdW-DF2": 0.86, "RPBE": 0.65, "ωB97M-V": 1.01, "r²SCAN+rVV10 on a finer k-mesh": 1.02}, "agreement": "The slab's 4 methods with dispersion span 0.16 eV, or 16% of r²SCAN+rVV10's value.", "zero_point_term_to_add_eV": {"r²SCAN+rVV10": -0.05}}, {"quantity": "adsorption energy", "definition": "The energy of the path's start less that of the reactants apart. It's negative where the gas binds, before it reacts. Only places near the reacting sites were searched.", "eV": {"r²SCAN+rVV10": -1.05, "HSE06-D3(BJ)": -1.02, "rev-vdW-DF2": -0.89, "RPBE": -0.14, "ωB97M-V": -1.03, "r²SCAN+rVV10 on a finer k-mesh": -1.05}, "agreement": "The slab's 4 methods with dispersion agree on the sign, and span 0.16 eV, or 15% of r²SCAN+rVV10's value. RPBE, without dispersion, has the same sign as r²SCAN+rVV10.", "zero_point_term_to_add_eV": {"r²SCAN+rVV10": 0.04}}, {"quantity": "reaction energy", "definition": "The energy of the products apart less that of the reactants apart. It's negative where the step releases energy. The surface after was relaxed from this path's end, and may not be in its lowest form.", "eV": {"r²SCAN+rVV10": -0.12, "HSE06-D3(BJ)": -0.12, "rev-vdW-DF2": -0.08, "RPBE": 0.04, "ωB97M-V": -0.14, "r²SCAN+rVV10 on a finer k-mesh": -0.12}, "agreement": "The slab's 4 methods with dispersion agree on the sign, and span 0.06 eV, or 50% of r²SCAN+rVV10's value. RPBE, without dispersion, has the opposite sign to r²SCAN+rVV10.", "zero_point_term_to_add_eV": {"r²SCAN+rVV10": -0.01}}, {"quantity": "reaction energy before anything leaves", "definition": "The energy of the path's end less that of the reactants apart.", "eV": {"r²SCAN+rVV10": -1.14, "HSE06-D3(BJ)": -1.1, "rev-vdW-DF2": -0.94, "RPBE": -0.12, "ωB97M-V": -1.15, "r²SCAN+rVV10 on a finer k-mesh": -1.14}, "agreement": "The slab's 4 methods with dispersion agree on the sign, and span 0.21 eV, or 18% of r²SCAN+rVV10's value. RPBE, without dispersion, has the same sign as r²SCAN+rVV10.", "zero_point_term_to_add_eV": {"r²SCAN+rVV10": 0.05}}, {"quantity": "desorption energy of what leaves", "definition": "The energy of the products apart less that of the path's end. It includes the surface's relaxation afterwards, and no barrier to it was searched for.", "eV": {"r²SCAN+rVV10": 1.02, "HSE06-D3(BJ)": 0.99, "rev-vdW-DF2": 0.86, "RPBE": 0.16, "ωB97M-V": 1.01, "r²SCAN+rVV10 on a finer k-mesh": 1.02}, "agreement": "The slab's 4 methods with dispersion agree on the sign, and span 0.16 eV, or 16% of r²SCAN+rVV10's value. RPBE, without dispersion, has the same sign as r²SCAN+rVV10.", "zero_point_term_to_add_eV": {"r²SCAN+rVV10": -0.05}}, {"quantity": "energy of the deepest bound state that a separate search found", "definition": "From the reactants apart. The potential proposed it, and DFT relaxed it. The way into it wasn't calculated. In it the exchange is done, and the molecule that is to leave is still adsorbed. It has the bonds Al24–Cl131 2.11, Al30–F120 1.86, F120–Si129 1.70, Si129–H130 1.47, Si129–C132 1.84 and Si129–C136 1.84 Å.", "eV": {"r²SCAN+rVV10": -1.57, "HSE06-D3(BJ)": -1.48, "rev-vdW-DF2": -1.32, "RPBE": -0.52, "ωB97M-V": -1.56, "r²SCAN+rVV10 on a finer k-mesh": -1.57}, "agreement": "The slab's 4 methods with dispersion agree on the sign, and span 0.25 eV, or 16% of r²SCAN+rVV10's value. RPBE, without dispersion, has the same sign as r²SCAN+rVV10."}, {"quantity": "rise from that state", "definition": "The energy of the leaving gas and the surface after the step, less that state's. It is the leaving molecule's desorption (with any later settling of the surface), after the exchange, from the most strongly bound state that a separate search found. It matters only if the molecule reaches that state. The other values count from the path's own states.", "eV": {"r²SCAN+rVV10": 1.45, "HSE06-D3(BJ)": 1.36, "rev-vdW-DF2": 1.24, "RPBE": 0.55, "ωB97M-V": 1.42, "r²SCAN+rVV10 on a finer k-mesh": 1.45}, "agreement": "The slab's 4 methods with dispersion span 0.21 eV, or 14% of r²SCAN+rVV10's value."}], "rate_constants": {"about": "log₁₀ of rates in s⁻¹ over one saddle at one site, by harmonic transition-state theory. Each takes its method's energies, and r²SCAN+rVV10's quantum vibrations of the atoms that the zero-point terms cover, with those under 50 cm⁻¹ raised to that. The spread is that of the methods with dispersion. It isn't the whole error, since tunnelling, other paths, anharmonic motion and the other atoms' entropy are left out. None is given where a barrier is too low for the theory, or from a molecule that the method binds by under 3kT. They haven't been checked against measurements, and aren't rates of growth or etching.", "tables": [{"of": "From the gas over the saddle. It's for a free site and an ideal gas at 1 Torr, and holds while adsorbed molecules mostly desorb again. None is given where they would mostly fill the site. The products lie above this saddle, so the whole step can be far slower.", "rates": [{"celsius": 150, "log10_per_second": {"r²SCAN+rVV10": null, "HSE06-D3(BJ)": 4.1, "rev-vdW-DF2": 2.9, "RPBE": -7.2, "ωB97M-V": 4.6}}, {"celsius": 250, "log10_per_second": {"r²SCAN+rVV10": 3.8, "HSE06-D3(BJ)": 3.3, "rev-vdW-DF2": 2.3, "RPBE": -5.9, "ωB97M-V": 3.6}, "spread_in_decades": 1.5}, {"celsius": 350, "log10_per_second": {"r²SCAN+rVV10": 3.2, "HSE06-D3(BJ)": 2.7, "rev-vdW-DF2": 1.9, "RPBE": -5.0, "ωB97M-V": 3.0}, "spread_in_decades": 1.3}]}, {"of": "From the path's start over the saddle. The molecule can desorb instead, so this doesn't rank gases by how readily they react. The products lie above this saddle, so the whole step can be far slower.", "rates": [{"celsius": 150, "log10_per_second": {"r²SCAN+rVV10": 5.8, "HSE06-D3(BJ)": 5.6, "rev-vdW-DF2": 5.9, "RPBE": null, "ωB97M-V": 5.9}, "spread_in_decades": 0.3}, {"celsius": 250, "log10_per_second": {"r²SCAN+rVV10": 7.0, "HSE06-D3(BJ)": 6.9, "rev-vdW-DF2": 7.1, "RPBE": null, "ωB97M-V": 7.1}, "spread_in_decades": 0.2}, {"celsius": 350, "log10_per_second": {"r²SCAN+rVV10": 7.9, "HSE06-D3(BJ)": 7.7, "rev-vdW-DF2": 7.9, "RPBE": null, "ωB97M-V": 7.9}, "spread_in_decades": 0.2}]}, {"of": "Backwards from the path's end over the saddle. The molecule can desorb instead, so this doesn't rank gases by how readily they react.", "rates": [{"celsius": 150, "log10_per_second": {"r²SCAN+rVV10": 4.8, "HSE06-D3(BJ)": 4.6, "rev-vdW-DF2": 5.4, "RPBE": 4.9, "ωB97M-V": 4.5}, "spread_in_decades": 0.9}, {"celsius": 250, "log10_per_second": {"r²SCAN+rVV10": 6.3, "HSE06-D3(BJ)": 6.1, "rev-vdW-DF2": 6.7, "RPBE": null, "ωB97M-V": 6.0}, "spread_in_decades": 0.7}, {"celsius": 350, "log10_per_second": {"r²SCAN+rVV10": 7.2, "HSE06-D3(BJ)": 7.1, "rev-vdW-DF2": 7.6, "RPBE": null, "ωB97M-V": 7.0}, "spread_in_decades": 0.6}]}]}, "states": {"about": "All of these are r²SCAN+rVV10's, unless a key names another method. An atom's number is its place in the cell, and a bonded neighbour is any atom within about 1.3 times the sum of the covalent radii, which at a saddle can be a mere contact. Energies count from the surface before the step, with any arriving gas far away. An imaginary wavenumber is from DFT's curvature along a direction that the optimiser's model gave, so its size is a lower limit. A slab's gap and edges are those of the whole thin slab at its k-points, surface states and underside included, so they aren't the material's own. Where a molecule has no bound empty level, its LUMO is a state of its box. The dipole is the whole cell's, and is positive where its positive end is on top.", "in_order": [{"state": "the surface before the step", "is": "a minimum", "lengths_Å": {"F117–Al32": 1.64}, "bonded_neighbours_Å": {"Al32": "F117 1.64, F90 1.76, F87 1.79, F86 1.81, F102 1.83", "F117": "Al32 1.64"}, "bader_charges_e": {"Al32": 2.65, "F117": -0.86}, "gap_eV": {"r²SCAN+rVV10": 7.12, "HSE06-D3(BJ)": 8.54}, "band_edges_from_the_vacuum_eV": {"r²SCAN+rVV10": {"highest_filled": -10.54, "lowest_empty": -3.43}, "HSE06-D3(BJ)": {"highest_filled": -11.74, "lowest_empty": -3.2}}, "dipole_e_Å": 0.0}, {"state": "the arriving gas", "is": "a molecule of SiC₂H₇Cl", "lengths_Å": {"Si129–Cl131": 2.07}, "bonded_neighbours_Å": {"Si129": "H130 1.48, C132 1.86, C136 1.86, Cl131 2.07", "Cl131": "Si129 2.07"}, "bader_charges_e": {"Si129": 2.92, "Cl131": -0.8}, "homo_lumo_gap_eV": {"r²SCAN+rVV10": 7.35, "HSE06-D3(BJ)": 7.63}}, {"state": "the path's start", "is": "a minimum", "energy_eV": -1.05, "lengths_Å": {"Cl131–Al32": 2.38, "Si129–F117": 3.12, "Si129–Cl131": 2.17, "F117–Al32": 1.68}, "bonded_neighbours_Å": {"Al32": "F117 1.68, F86 1.82, F90 1.83, F102 1.84, F87 1.86, Cl131 2.38", "F117": "Al32 1.68", "Si129": "H130 1.48, C136 1.84, C132 1.85, Cl131 2.17", "Cl131": "Si129 2.17, Al32 2.38"}, "bader_charges_e": {"Al32": 2.64, "F117": -0.88, "Si129": 2.88, "Cl131": -0.79, "sum over the atoms from the gas": 0.07}, "gap_eV": {"r²SCAN+rVV10": 5.88, "HSE06-D3(BJ)": 6.76}, "dipole_e_Å": 0.83}, {"state": "the saddle", "is": "a saddle", "energy_eV": -0.51, "lengths_Å": {"Cl131–Al32": 2.22, "Si129–F117": 2.03, "Si129–Cl131": 2.54, "F117–Al32": 1.77}, "angles_deg": {"Si129–Cl131–Al32": 85, "F117–Al32–Cl131": 86, "Cl131–Si129–F117": 72, "Al32–F117–Si129": 115}, "imaginary_wavenumber_per_cm": 179, "bonded_neighbours_Å": {"Al32": "F117 1.77, F86 1.82, F87 1.83, F90 1.84, F102 1.84, Cl131 2.22", "F117": "Al32 1.77, Si129 2.03", "Si129": "H130 1.48, C136 1.84, C132 1.85, F117 2.03, Cl131 2.54", "Cl131": "Al32 2.22, Si129 2.54"}, "bader_charges_e": {"Al32": 2.63, "F117": -0.9, "Si129": 2.88, "Cl131": -0.76}, "gap_eV": {"r²SCAN+rVV10": 5.05, "HSE06-D3(BJ)": 5.91}, "dipole_e_Å": 0.55}, {"state": "the path's end", "is": "a minimum", "energy_eV": -1.14, "lengths_Å": {"Cl131–Al32": 2.17, "Si129–F117": 1.73, "Si129–Cl131": 3.59, "F117–Al32": 1.87}, "bonded_neighbours_Å": {"Al32": "F87 1.80, F86 1.83, F102 1.83, F117 1.87, F90 1.88, Cl131 2.17", "F117": "Si129 1.73, Al32 1.87", "Si129": "H130 1.47, F117 1.73, C136 1.83, C132 1.84", "Cl131": "Al32 2.17"}, "bader_charges_e": {"Al32": 2.63, "F117": -0.91, "Si129": 2.98, "Cl131": -0.81}, "gap_eV": {"r²SCAN+rVV10": 5.39, "HSE06-D3(BJ)": 6.3}, "dipole_e_Å": 0.74}, {"state": "the surface after the step", "is": "a minimum", "lengths_Å": {"Cl131–Al32": 2.1}, "bonded_neighbours_Å": {"Al32": "F90 1.76, F87 1.80, F86 1.81, F102 1.83, Cl131 2.10", "Cl131": "Al32 2.10"}, "bader_charges_e": {"Al32": 2.61, "Cl131": -0.8}, "gap_eV": {"r²SCAN+rVV10": 5.79, "HSE06-D3(BJ)": 6.72}, "band_edges_from_the_vacuum_eV": {"r²SCAN+rVV10": {"highest_filled": -9.14, "lowest_empty": -3.35}, "HSE06-D3(BJ)": {"highest_filled": -9.84, "lowest_empty": -3.12}}, "dipole_e_Å": 0.06}, {"state": "the leaving gas", "is": "a molecule of SiC₂H₇F", "lengths_Å": {"Si129–F117": 1.61}, "bonded_neighbours_Å": {"F117": "Si129 1.61", "Si129": "H130 1.49, F117 1.61, C136 1.85, C132 1.85"}, "bader_charges_e": {"F117": -0.88, "Si129": 3.03}, "homo_lumo_gap_eV": {"r²SCAN+rVV10": 7.66, "HSE06-D3(BJ)": 8.0}}]}, "structures": {"about": "Positions in Å of the reacting groups and the atoms that hold them, with the vacuum along +z. The minima and saddles are r²SCAN+rVV10's. The slab is periodic in its plane, so two bonded atoms may be printed a cell apart.", "the path's start": "Al32 2.25 5.86 14.48; F86 1.28 7.35 14.83; F87 0.78 5.22 13.55; F90 2.75 6.65 12.91; F102 3.04 4.29 13.95; F117 3.62 6.36 15.33; Si129 2.24 5.86 18.09; H130 1.34 5.38 19.16; Cl131 1.23 4.91 16.42; C132 2.11 7.69 17.86; H133 2.76 8.03 17.06; H134 1.09 8.00 17.64; H135 2.42 8.18 18.79; C136 3.94 5.18 18.25; H137 4.57 5.47 17.40; H138 4.39 5.59 19.16; H139 3.93 4.09 18.32", "the saddle": "Al32 2.13 5.79 14.54; F86 1.24 7.36 14.83; F87 0.74 5.25 13.49; F90 2.80 6.62 13.05; F102 3.07 4.32 13.97; F117 3.44 6.31 15.60; Si129 3.07 6.16 17.59; H130 2.49 5.30 18.66; Cl131 1.26 4.86 16.36; C132 2.33 7.85 17.68; H133 2.79 8.54 16.98; H134 1.25 7.84 17.53; H135 2.51 8.23 18.69; C136 4.89 6.02 17.82; H137 5.47 6.76 17.28; H138 5.08 6.13 18.90; H139 5.25 5.03 17.53", "the path's end": "Al32 2.01 5.70 14.56; F86 1.22 7.32 14.89; F87 0.75 5.38 13.31; F90 2.86 6.65 13.17; F102 3.09 4.35 13.97; F117 3.34 6.24 15.75; Si129 3.41 6.57 17.45; H130 2.73 5.41 18.05; Cl131 0.88 4.49 15.97; C132 2.49 8.15 17.62; H133 2.89 8.94 16.98; H134 1.42 8.03 17.41; H135 2.58 8.51 18.65; C136 5.20 6.63 17.86; H137 5.73 7.44 17.36; H138 5.28 6.79 18.94; H139 5.69 5.69 17.61", "the deeper bound state": "Al24 3.89 2.86 14.36; Al30 0.17 8.70 14.46; Al32 2.19 5.86 14.37; F86 1.16 7.22 14.88; F87 0.75 5.14 13.60; F90 2.77 6.74 12.97; F102 3.08 4.37 13.75; F117 3.18 5.96 15.69; F120 1.00 9.64 15.83; Si129 1.21 9.79 17.51; H130 1.26 11.24 17.72; Cl131 2.59 2.71 16.02; C132 2.81 8.93 17.79; H133 3.05 8.89 18.86; H134 2.78 7.90 17.42; H135 3.62 9.46 17.29; C136 -0.27 8.98 18.26; H137 -0.33 7.93 17.99; H138 -0.22 9.05 19.35; H139 -1.18 9.47 17.92"}, "run_times": ["search for a molecule's low forms with the learned potential OrbMol-v2, 2 runs (11 atoms): 16 s each on 8 vCPUs (AMD EPYC).", "search for the step's paths with the learned potential PET-MAD and D3(BJ) (139 atoms): 5,431 s on 16 vCPUs (Intel Xeon).", "r²SCAN+rVV10 relaxation, with the learned potential PET-MAD choosing the steps, 16 runs (128 to 139 atoms): 46 to 571 s each on 16 vCPUs (AMD EPYC, AMD EPYC 9755, Intel Xeon, Intel Xeon 6975P-C).", "r²SCAN+rVV10 single point, with a search for lower electronic states, 26 runs (128 to 139 atoms): 47 to 632 s each on 16 vCPUs (AMD EPYC, AMD EPYC 9755, Intel Xeon, Intel Xeon 6975P-C).", "r²SCAN+rVV10 relaxation of a molecule in the DFT code, with the learned potential PET-MAD choosing the steps, 3 runs (11 atoms): 23 to 51 s each on 8 vCPUs (AMD EPYC, Intel Xeon).", "r²SCAN+rVV10 single point of a molecule in the DFT code, with a search for lower electronic states, 9 runs (11 atoms): 29 to 77 s each on 8 vCPUs (AMD EPYC, AMD EPYC 9755, Intel Xeon).", "r²SCAN+rVV10 search for saddles and their ends in the DFT code, with the learned potential PET-MAD choosing the steps, 2 runs (139 atoms): 621 to 2,256 s each on 16 vCPUs (AMD EPYC 9755, Intel Xeon).", "rev-vdW-DF2 single point of a molecule in the DFT code, with a search for lower electronic states, 4 runs (11 atoms): 20 to 65 s each on 8 vCPUs (AMD EPYC, Intel Xeon).", "RPBE single point of a molecule in the DFT code, with a search for lower electronic states, 4 runs (11 atoms): 12 to 39 s each on 8 vCPUs (AMD EPYC, Intel Xeon).", "HSE06-D3(BJ) single point of a molecule in the DFT code, with a search for lower electronic states, 4 runs (11 atoms): 26 to 87 s each on 8 vCPUs (AMD EPYC, Intel Xeon).", "ωB97M-V single point of a molecule in the DFT code, with a search for lower electronic states, 2 runs (11 atoms): 90 to 122 s each on 8 vCPUs (AMD EPYC, AMD EPYC 9755).", "rev-vdW-DF2 single point, with a search for lower electronic states, 4 runs (128 to 139 atoms): 40 to 190 s each on 16 vCPUs (AMD EPYC, Intel Xeon).", "RPBE single point, with a search for lower electronic states, 4 runs (128 to 139 atoms): 21 to 78 s each on 16 vCPUs (AMD EPYC, Intel Xeon).", "HSE06-D3(BJ) single point, with a search for lower electronic states (128 atoms): 358 s on 16 vCPUs (AMD EPYC).", "ωB97M-V single point, with a search for lower electronic states (128 atoms): 562 s on 16 vCPUs (AMD EPYC).", "rev-vdW-DF2 single points on 4 structures in the DFT code, with a search for lower electronic states, 2 runs (139 atoms): 329 to 391 s each on 16 vCPUs (AMD EPYC 9755, Intel Xeon).", "RPBE single points on 4 structures in the DFT code, with a search for lower electronic states, 2 runs (139 atoms): 118 to 217 s each on 16 vCPUs (AMD EPYC, AMD EPYC 9755).", "HSE06-D3(BJ) single points on 4 structures in the DFT code, with a search for lower electronic states (139 atoms): 1,252 s on 16 vCPUs (Intel Xeon 6975P-C).", "ωB97M-V single points on 4 structures in the DFT code, with a search for lower electronic states (139 atoms): 4,136 s on 16 vCPUs (AMD EPYC 9755).", "r²SCAN+rVV10 single points on 4 structures in the DFT code, with a search for lower electronic states, 2 runs (139 atoms): 1,259 to 1,275 s each on 16 vCPUs (AMD EPYC 9755, Intel Xeon).", "r²SCAN+rVV10 force constants by finite differences in the DFT code, 10 runs (128 to 139 atoms): 454 to 3,428 s each on 16 vCPUs (AMD EPYC, AMD EPYC 9755, Intel Xeon).", "r²SCAN+rVV10 force constants by finite differences in the DFT code, 2 runs (11 atoms): 246 to 541 s each on 8 vCPUs (AMD EPYC, AMD EPYC 9755).", "search for bound states with the learned potential PET-MAD and D3(BJ), 2 runs (139 atoms): 343 to 424 s each on 16 vCPUs (AMD EPYC, AMD EPYC 9755).", "HSE06-D3(BJ) single point, with a search for lower electronic states (139 atoms): 16 s on one H100.", "ωB97M-V single point, with a search for lower electronic states (139 atoms): 29 s on one H100.", "HSE06-D3(BJ) single points on 4 structures in the DFT code, with a search for lower electronic states (139 atoms): 55 s on one H100.", "ωB97M-V single points on 4 structures in the DFT code, with a search for lower electronic states (139 atoms): 108 s on one H100.", "HSE06-D3(BJ) single point, with a search for lower electronic states, 2 runs (128 atoms): 11 to 12 s each on one H200.", "ωB97M-V single point, with a search for lower electronic states, 2 runs (128 atoms): 24 to 25 s each on one H200.", "search for low forms with the learned potential PET-MAD and D3(BJ) (128 atoms): 925 s on 16 vCPUs (AMD EPYC).", "r²SCAN+rVV10 relaxation of a molecule in the DFT code, with the learned potential OrbMol-v2 choosing the steps, 2 runs (11 atoms): 19 to 21 s each on 16 vCPUs (AMD EPYC).", "a run of the DFT code that needed more memory, 2 runs (11 atoms): 24 to 42 s each on 8 vCPUs (AMD EPYC).", "ωB97M-V single point of a molecule in the DFT code, with a search for lower electronic states (11 atoms): 19 s on one H100.", "ωB97M-V single point of a molecule in the DFT code, with a search for lower electronic states (11 atoms): 17 s on one H200."]}